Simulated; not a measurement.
{"formula": "V(PO4)F", "space_group": "P-1", "property": "a calculation that gave no result", "of": {"calculation": "magnetocrystalline anisotropy", "settings": {"functional": "r2SCAN", "self-consistent": false}}, "method": {"name": "magnetocrystalline anisotropy, for the crystal as relaxed in r²SCAN+U (U = 1 eV on V)", "program": "dft"}, "notes": ["The remaining notes are on the crystal's structure and ground state.", "r²SCAN+U can choose the wrong magnetic order, or give one to a crystal that really has none.", "A U can give moments to a compound with one d electron that really has none, as it does the metal SrVO₃, and VO₂, whose ions really pair."], "caution": "The crystal's structure or ground state is in some doubt; see the notes after the results.", "structure": {"cell": {"a": 4.774, "b": 4.93, "c": 7.575, "alpha": 106.74, "beta": 91.8, "gamma": 113.82}, "sites": [["V", "1a", 0, 0, 0], ["V", "1b", 0, 0, 0.5], ["P", "2i", 0.3925, 0.7442, 0.196], ["O", "2i", 0.2409, 0.0863, 0.7707], ["O", "2i", 0.2524, 0.7943, 0.0315], ["O", "2i", 0.2762, 0.859, 0.3699], ["O", "2i", 0.2997, 0.3865, 0.1469], ["F", "2i", 0.2264, 0.3877, 0.519]], "relaxed_in": "r²SCAN+U (U = 1 eV on V)", "starting_structure": "a calculated one from the Alexandria database"}, "ground_state": {"method": "r²SCAN+U", "program": "dft", "energy_above_hull_meV_per_atom": 86, "magnetic_order": "ferromagnetic", "kind_of_order_is_decided_in_this_method": false}, "notes_on_the_results": {"notes": ["The anisotropy is not settled, since second variation couldn't be solved, and self-consistent runs alone aren't made for an order of so low a symmetry. The finest k-mesh has 90 points, with a smearing of 0.05 eV.", "The remaining notes are on the crystal's structure and ground state.", "The crystal lies 86 meV per atom above another structure of this formula, one from the Materials Project in space group C2/c.", "The magnetic order is undecided, since the lowest states are too close to rank with confidence.", "The gap depends on the order: in r²SCAN+U and on the same k-points, another state, with opposed spins and no net moment, has a gap that is 0.19 eV wider."]}, "run_times": {"this_calculation": ["r²SCAN single point with force-theorem magnetic anisotropy, stopped by an error (14 atoms, 90 k-points, spin-polarised): 20 s on 16 vCPUs (AMD EPYC).", "r²SCAN single point (14 atoms, 90 k-points, spin-polarised): 19 s on 16 vCPUs (Intel Xeon).", "pymatgen, Ewald sums of magnetic dipoles: 1 s on 4 vCPUs (Intel Xeon).", "Together these used 10 vCPU-minutes."]}}